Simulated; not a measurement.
{"formula": "Na3USe4", "space_group": "Cmmm", "property": "electric field gradients and quadrupole couplings", "method": {"name": "r²SCAN+rVV10", "program": "dft", "known_error": "In our tests on 74 crystals, none a known magnet or with a U, 83 quadrupole couplings lay typically 10% from the measured ones, but small ones can be far off, and in four salts with nearly degenerate d orbitals Fe's Mössbauer splittings were mostly 1.6 to 3 times too large."}, "notes": ["The gradients are for atoms at rest. Vzz is the tensor's principal value of largest size. A coupling is the size of eQVzz/h, for the isotope's tabulated quadrupole moment Q (Stone, IAEA, INDC(NDS)-0833, 2021). A site's number counts its element's sites in the structure's order.", "Spin–orbit coupling is left out, which can move the gradients at and beside U. In our tests it moved some heavy elements' by next to nothing, and Bi's in Bi₂Se₃ by over half.", "The gradients are those of the magnetic state, whose order, uneven filling of the orbitals or slight distortion can give a site a gradient or an asymmetry that the structure's symmetry forbids. Where it makes a site's atoms differ, the largest is given. An NQR line leaves out the hyperfine field of that order, which would split it.", "The remaining notes are on the crystal's structure and ground state.", "A partly filled 5f shell has several states in r²SCAN, and a calculation can end in one that is up to 0.1 eV per atom above the lowest, with another gap and another ranking of the magnetic orders.", "The ground state's moments on uranium are the spins alone, without the orbital moments that spin–orbit coupling brings. The real moments on uranium, and their order, may be quite different, or they may vanish.", "r²SCAN puts the filled 5f levels of uranium too high and the empty ones too low, so the real gap may be much wider than r²SCAN's.", "With spin–orbit coupling a gap in r²SCAN+rVV10 is usually too narrow, so it needn't be nearer the real one than the gap without.", "r²SCAN+rVV10 can choose the wrong magnetic order, or give one to a crystal that really has none."], "caution": "Some of these results are doubtful; see the notes after them.", "structure": {"cell": {"a": 8.314, "b": 11.568, "c": 4.19}, "sites": [["Na", "2a", 0, 0, 0], ["Na", "4f", 0.25, 0.25, 0.5], ["U", "2b", 0.5, 0, 0], ["Se", "4h", 0.2711, 0, 0.5], ["Se", "4i", 0, 0.2695, 0]], "relaxed_in": "r²SCAN+rVV10", "starting_structure": "a calculated one, made by putting other elements into a structure from the Materials Project or the Crystallography Open Database and relaxing it with the learned potential PET-OMat"}, "values": {"sites": {"Na1": {"Vzz_1e21_V_per_m2": 0.132, "asymmetry": 0.4, "Vzz_axis": "along c", "isotope": "23Na", "quadrupole_coupling_size_MHz": 0.332, "highest_NQR_line_MHz": 0.17}, "Na2": {"Vzz_1e21_V_per_m2": -0.24, "asymmetry": 0.88, "Vzz_axis": "at 35° to its shortest bond (to Se)", "isotope": "23Na", "quadrupole_coupling_size_MHz": 0.606, "highest_NQR_line_MHz": 0.34}, "U": {"Vzz_1e21_V_per_m2": null}, "Se1": {"Vzz_1e21_V_per_m2": -7.98, "asymmetry": 0.04}, "Se2": {"Vzz_1e21_V_per_m2": 2.69, "asymmetry": 0.61}}}, "ground_state": {"method": "r²SCAN+rVV10", "program": "dft", "energy_above_hull_meV_per_atom": 27, "magnetic_order": "antiferromagnetic"}, "notes_on_the_results": {"notes": ["In 10²¹ V/m², Vzz comes out as −24.0 (asymmetry 0.85) at U. That isn't given as a value, since the f shell may be partly filled, and this calculation can't be relied on for which of its orbitals are filled.", "Where the asymmetry is near 1, Vzz's sign and axis say little.", "The remaining notes are on the crystal's structure and ground state.", "The crystal lies 27 meV per atom above another structure of this formula, one from Alexandria in space group P2/c."]}, "run_times": {"this_property": ["r²SCAN+rVV10 single point with electric field gradients (16 atoms, 128 k-points, spin-polarised): 15 s on 16 vCPUs (AMD EPYC)."]}}